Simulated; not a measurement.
{"formula": "SiCl2", "space_group": "Pnma", "property": "Bader charges", "method": {"name": "r²SCAN+rVV10, with Bader's analysis of the density", "program": "our DFT code", "known_error": "In our tests on over 100 crystals, our DFT code's and VASP's mean charges of an element differed by 0.01 e in the median, and by about 0.3 e at most, in perchlorates, where our DFT code's match a calculation with all the electrons."}, "notes": ["A Bader charge is not an oxidation state: in a salt it's usually smaller, and in an alloy it also counts how the atoms share the space.", "Our own script averages the atoms' charges, and gives any maximum of the density on a bond between two like atoms of a non-metal or metalloid to those atoms.", "The remaining notes are on the crystal's structure and ground state.", "The gap of a halide in r²SCAN+rVV10 is typically 25 to 35% too narrow, by our tests."], "values": {"mean_charges_e": {"Si": 1.51, "Cl": -0.75}, "mean_basin_volumes_Å3": {"Si": 12.4, "Cl": 34.0}}, "structure": {"cell": {"a": 6.49, "b": 3.954, "c": 12.7}, "sites": [["Si", "4c", 0.0947, 0.25, 0.0126], ["Cl", "4c", 0.202, 0.25, 0.1645], ["Cl", "4c", 0.3327, 0.25, 0.9065]], "relaxed_in": "r²SCAN+rVV10", "starting_structure": "a calculated one from the Materials Project"}, "ground_state": {"method": "r²SCAN+rVV10", "program": "our DFT code", "energy_above_hull_meV_per_atom": 75, "magnetic_order": "none"}, "notes_on_the_results": {"notes": ["The remaining notes are on the crystal's structure and ground state.", "The crystal's relaxation began in space group P2_12_12_1 with 12 atoms in the primitive cell, and ended within 0.03 Å of the higher symmetry of space group Pnma."]}, "run_times": {"this_property": ["Our DFT code, r²SCAN+rVV10 single point with Bader charges (12 atoms, 112 k-points): 26 s on 4 vCPUs (AMD EPYC)."]}}